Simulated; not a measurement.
{"formula": "TlVBr4", "space_group": "C2/m", "property": "effective masses", "method": {"name": "r²SCAN+U+rVV10 without spin–orbit coupling or phonons, as the bare bands' conductivity masses, averaged over each edge's carriers at 300 K", "program": "The DFT code and BoltzTraP2 26.3.1", "known_error": "We have no test on magnets, whose masses depend strongly on the functional and the U."}, "notes": ["The layers lie in the bc plane.", "A carrier's mass is the harmonic mean over directions.", "The distance to the next band is the least at one k-point, among the states within 0.1 eV of the edge.", "A density-of-states mass is that of one band with both spins which would hold as many carriers.", "Spin–orbit coupling on its heavy atoms can change the masses markedly.", "The moments are held in their order, which a real crystal may have lost at 300 K. Another order, even of nearly the same energy, can halve or double a heavy mass.", "Values are capped at 50 mₑ. A heavier mass is only rough, and the interpolation's noise can make it far too light.", "These masses can depend strongly on the U, and with the same U two codes differed by a quarter in one of our tests. Real carriers in such a crystal may hop as small polarons, which are left out.", "Coordinates of k are in the reciprocal axes of the conventional cell.", "The remaining notes are on the crystal's structure and ground state.", "In our tests on five chlorides and bromides, the gap in r²SCAN with a U was up to 1.5 eV too narrow.", "r²SCAN+U+rVV10 can choose the wrong magnetic order, or give one to a crystal that really has none."], "caution": "Some of these results are doubtful; see the notes after them.", "structure": {"cell": {"a": 12.127, "b": 3.807, "c": 8.158, "beta": 109.61}, "sites": [["Tl", "2a", 0, 0, 0], ["V", "2d", 0, 0.5, 0.5], ["Br", "4i", 0.1184, 0, 0.4224], ["Br", "4i", 0.3573, 0, 0.1949]], "relaxed_in": "r²SCAN+U+rVV10 (U = 1 eV on V)", "starting_structure": "a calculated one from the Alexandria database"}, "values": {"electron_mass_mₑ": 2.4, "electron_masses_by_direction_mₑ": {"along c": 0.95, "along b": 6.1, "normal to the bc plane": "over 50"}, "electron_mass_within_layers_mₑ": 1.6, "electron_density_of_states_mass_mₑ": 5.3, "effective_density_of_conduction_states_at_300_K_per_cm3": 3e+20, "conduction_bottom_at": "near k = (1, 0.33, 0)", "distance_to_the_next_conduction_band_of_its_spin_eV": 1.3, "distance_to_the_conduction_bottom_of_the_other_spin_eV": 1.48, "hole_mass_mₑ": 2.7, "hole_masses_by_direction_mₑ": {"at 3° from c": 1.2, "along b": 4.8, "at 3° from the normal to the bc plane": 19}, "hole_mass_within_layers_mₑ": 1.9, "hole_density_of_states_mass_mₑ": 4.7, "effective_density_of_valence_states_at_300_K_per_cm3": 2.5e+20, "valence_top_at": "near k = (0.64, 0.01, 0)", "distance_to_the_next_valence_band_of_its_spin_eV": 0.36, "distance_to_the_valence_top_of_the_other_spin_eV": 0.29}, "ground_state": {"method": "r²SCAN+U+rVV10", "program": "dft", "energy_above_hull_meV_per_atom": 50, "magnetic_order": "ferromagnetic", "kind_of_order_is_decided_in_this_method": false}, "notes_on_the_results": {"notes": ["Electrons, whose edge lies at a point near k = (1, 0.33, 0): 0.95 mₑ along c, 6.14 along b and 52 normal to the bc plane, with a harmonic mean of 2.42. Within the layers the mass runs from 0.95 mₑ along c to 6.14 along b, with a harmonic mean of 1.64. Their density-of-states mass, that of one band with both spins which would hold as many carriers as all their valleys do, is 5.27 mₑ. At the edge's own wavevector, the next band of its spin lies 1.58 eV higher. Among the states within 0.1 eV of the edge, that vertical distance falls to about 1.30 eV. The other spin's edge lies about 1.48 eV higher.", "HSE06 puts the valence top near k = (0.05, 0.2, 0), so the holes' masses may differ from these.", "The gap of these bands, 0.80 eV, is well under HSE06's, 1.95, but HSE06 can overstate the gaps of such compounds, so either may be the nearer.", "The remaining notes are on the crystal's structure and ground state.", "The magnetic order is undecided, since the lowest states are too close to rank with confidence."]}, "run_times": {"this_property": ["r²SCAN+U+rVV10 single point with band energies, 6 runs (6 atoms, 240 k-points, spin-polarised): from 10 s (bands at 320 k-points) to 21 s (bands at 302 k-points) on 16 vCPUs, summing to 87 s.", "BoltzTraP2, band interpolation and Boltzmann transport (6 atoms, 4 bands, 619 irreducible k-points): 11 s on 4 vCPUs (Intel Xeon).", "Together these used 24 vCPU-minutes."]}}